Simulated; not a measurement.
{"formula": "Rb2Pm2NpS6", "space_group": "C2/m", "property": "effective masses", "method": {"name": "r²SCAN+rVV10 without spin–orbit coupling or phonons, as the bare bands' conductivity masses, averaged over each edge's carriers at 300 K", "program": "Our DFT code and BoltzTraP2 26.3.1 (and our DFT code for the ground state's spin–orbit coupling)"}, "notes": ["A carrier's mass is the harmonic mean over directions.", "The distance to the next band is the least at one k-point, among the states within 0.1 eV of the edge.", "The masses are averaged over magnetic domains.", "Real 4f levels, which are left out, can lie within the gap, and then take the place of a band edge.", "The moments are held in their order, which a real crystal may have lost at 300 K. Another order, even of nearly the same energy, can halve or double a heavy mass.", "Values are capped at 50 mₑ. A heavier mass is only rough, and the interpolation's noise can make it far too light.", "In reality an actinide's 5f bands are much changed by spin–orbit coupling and by correlation, which are left out, so the figures for any edge that is made of them are only a rough guide.", "The remaining notes are on the crystal's structure and ground state.", "Pm is calculated as trivalent, with its 4f electrons held in the core, so their moment and levels are left out. Its PAW file is pslibrary's, regenerated with an added f projector that was set by agreement with VASP.", "A partly filled 5f shell has several states in r²SCAN, and a calculation can end in one that is up to 0.1 eV per atom above the lowest, with another gap and another ranking of the magnetic orders.", "The ground state's moments on neptunium are the spins alone, without the orbital moments that spin–orbit coupling brings. The real moments on neptunium, and their order, may be quite different, or they may vanish.", "r²SCAN puts the filled 5f levels of neptunium too high and the empty ones too low, so the real gap may be much wider than r²SCAN's.", "With spin–orbit coupling a gap in r²SCAN+rVV10 is usually too narrow, so it needn't be nearer the real one than the gap without.", "r²SCAN+rVV10 can choose the wrong magnetic order, or give one to a crystal that really has none."], "caution": "Some of these results are doubtful; see the notes after them.", "values": {"electron_mass_mₑ": 5.4, "electron_masses_by_direction_mₑ": {"along a": 3.1, "along b": 4.3, "normal to the ab plane": "over 50"}, "electron_density_of_states_mass_mₑ": 6.4, "effective_density_of_conduction_states_at_300_K_per_cm3": 4.1e+20, "distance_to_the_next_conduction_band_of_its_spin_eV": 0.0, "hole_mass_mₑ": 6.1, "hole_masses_by_direction_mₑ": {"along b": 2.8, "along a": 8.0, "normal to the ab plane": "over 50"}, "hole_density_of_states_mass_mₑ": 7.6, "effective_density_of_valence_states_at_300_K_per_cm3": 5.3e+20, "distance_to_the_next_valence_band_of_its_spin_eV": 0.02}, "structure": {"cell": {"a": 7.104, "b": 12.245, "c": 8.098, "beta": 107.29}, "sites": [["Rb", "4g", 0, 0.17, 0], ["Pm", "4h", 0, 0.334, 0.5], ["Np", "2c", 0, 0, 0.5], ["S", "4i", 0.2539, 0, 0.3088], ["S", "8j", 0.2249, 0.1615, 0.6913]], "relaxed_in": "r²SCAN+rVV10", "starting_structure": "a calculated one from the Alexandria database"}, "ground_state": {"method": "r²SCAN+rVV10", "program": "Our DFT code, and our DFT code for spin–orbit coupling", "energy_above_hull_meV_per_atom": 15, "magnetic_order_without_4f_moments": "antiferromagnetic", "kind_of_order_is_decided_in_this_method": false}, "notes_on_the_results": {"notes": ["Electrons: 3.14 mₑ along a, 4.28 along b and 250 normal to the ab plane, with a harmonic mean of 5.40. Their density-of-states mass, with all bands and valleys, is 6.41 mₑ. At the edge's own wavevector, the next band of its spin lies 0.06 eV higher. Among the states within 0.1 eV of the edge, that vertical distance falls to zero.", "Holes: 2.77 mₑ along b, 8.02 along a and 240 normal to the ab plane, with a harmonic mean of 6.12. Their density-of-states mass, with all bands and valleys, is 7.61 mₑ. At the edge's own wavevector, the next band of its spin lies 0.10 eV lower. Among the states within 0.1 eV of the edge, that vertical distance falls to about 0.02 eV.", "The gap of these bands, 1.48 eV, is well under HSE06's, 2.92, so their edges may be other states than the real ones, or have other shapes.", "The magnetic cell is twice as large as the crystal's primitive cell. That folds the bands, so the next band can be the same one, brought from another wavevector.", "The remaining notes are on the crystal's structure and ground state.", "The earlier builds can't add it with PAW files that hold 4f electrons in the core. The runs started from the ground state's moments, but not from its filling of the f orbitals, and may have ended in another. The two runs' gaps are 1.39 eV with the coupling and 1.55 eV without it, and the gap that is given adds that change to the ground state's own. The run with the coupling was started afresh, and also from the state without it. The starts ended within 0.1 meV per atom of each other, and the first is given.", "Its orders lie further apart than couplings of spins could put them, mostly by their fillings of the 5f orbitals, so the order is in doubt."], "on_the_method": {"known_error": "We have no test on magnets or on bands as narrow as its electrons' and holes', whose masses depend strongly on the functional, and whose real carriers often hop as small polarons."}}, "run_times": {"this_property": ["Our DFT code, r²SCAN+rVV10 single point with band energies, 5 runs (22 atoms, 72 k-points, spin-polarised): from 2.8 min (bands at 34 k-points) to 8.6 min (bands at 320 k-points) on 16 vCPUs (Intel Xeon), summing to 28 min.", "BoltzTraP2, band interpolation and Boltzmann transport (22 atoms, 14 bands, 343 irreducible k-points): 4 s on 4 vCPUs (AMD EPYC).", "Together these used 7.4 vCPU-hours."]}}